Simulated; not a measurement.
{"formula": "Cu2MgSnTe4", "space_group": "I-4", "property": "point defect", "of": {"defect": "Sn on Mg's site"}, "method": {"name": "r²SCAN+rVV10 supercell at one k-point, searched from several starting structures in PBEsol, corrected for its size, and set against HSE06's band edges", "program": "VASP 6.6.1, with our DFT code for the band edges and the permittivity, and pydefect 0.10.1 for the correction"}, "notes": ["Charges from +2 to 0 were calculated, in a supercell of 48 atoms whose images lie 11.6 Å apart. There, at one mean-value k-point, away from Γ, VASP relaxed nine defect structures with PBEsol, and then, with r²SCAN+rVV10, the best at each charge that the defect held. A relaxation stops, often at its first step in the second functional, once it is predicted to gain under 4 meV more in the first or 8 meV in the second, and that gain is counted. One that runs out of steps may have up to 50 meV left. The size correction (after Kumagai and Oba) uses a static permittivity of 11.8 to 12.0 by axis, from our DFT code's perturbation theory with r²SCAN. That functional gives this crystal a direct gap of only 0.30 eV, so the permittivity is a rough one, from a coarse k-mesh that avoids the points of high symmetry.", "The remaining notes are on the crystal's structure and ground state.", "The ground state's two gaps alone don't show whether spin–orbit coupling has inverted the bands.", "r²SCAN+rVV10 puts Cu's and Ag's filled d levels too high, so such a compound's gap is typically 0.6 to 1.1 eV too narrow, and can close.", "With spin–orbit coupling a gap in r²SCAN+rVV10 is usually too narrow, unless the bands are inverted, so it needn't be nearer the real one than the gap without."], "caution": "Some of these results are doubtful; see the notes after them.", "structure": {"cell": {"a": 6.178, "c": 12.358}, "sites": [["Cu", "2a", 0, 0, 0], ["Cu", "2c", 0, 0.5, 0.25], ["Mg", "2b", 0, 0, 0.5], ["Sn", "2d", 0, 0.5, 0.75], ["Te", "8g", 0.2196, 0.2509, 0.1233]], "relaxed_in": "r²SCAN+rVV10", "starting_structure": "a calculated one from the Open Quantum Materials Database"}, "values": {"host_band_gap_eV": 0.71, "stable_charges": [2, 1, 0], "further_charges_may_be_stable": true, "transition_levels": [{"charges": "+2/+1", "above_valence_band_eV": 0.35, "below_conduction_band_eV": 0.36}, {"charges": "+1/0", "above_valence_band_eV": 0.67, "below_conduction_band_eV": 0.04}], "formation_energy_with_fermi_level_at_valence_band_top_eV": {"+2": 0.07, "+1": 0.41, "0": 1.08}, "formation_energy_with_fermi_level_in_mid_gap_eV": 0.77, "growth_for_these_energies": {"favours_the_defect": "most", "chemical_potentials_from_elements_at_0_K_eV": {"Sn": -0.35, "Mg": -1.84}, "in_equilibrium_with": ["the phases into which the crystal would decompose, in its place", "solid MgTe from the Materials Project", "solid SnTe from the Materials Project"]}, "unpaired_electrons": {"+2": 0, "+1": 1, "0": 0}, "capture_of_a_carrier": {"charge_before": 2, "captures": "electron", "zero_phonon_line_eV": 0.36, "relaxation_energy_eV": 0.14, "mean_phonon_energy_meV": 12, "huang_rhys_factor": 11.8, "classical_barrier_to_nonradiative_capture_eV": 0.08, "emission_peak_if_radiative_eV": 0.22, "emission_width_at_300_K_eV": 0.21}}, "ground_state": {"method": "r²SCAN+rVV10", "program": "our DFT code", "energy_above_hull_meV_per_atom": 30, "magnetic_order": "none"}, "notes_on_the_results": {"notes": ["Aligned by the mean electrostatic potential, HSE06's valence-band top lies 0.41 eV below r²SCAN+rVV10's, and its conduction-band bottom 0.09 eV above r²SCAN+rVV10's, whose gap is 0.21 eV with the supercell's settings. These values leave out spin–orbit coupling, which narrows the ground state's gap by 0.15 eV. Unless it is said below, a deep level stays put while those edges move, so its depth changes by that edge's shift.", "At a charge of +2, it has 4 Te at 2.83 Å, where Mg had 4 Te at 2.77 Å. At a charge of +1, with one unpaired electron and 68% of the atoms' spin on four Te and one Sn, it has 4 Te at 2.92 Å, where Mg had 4 Te at 2.77 Å. At a charge of 0, it has 4 Te at 2.99 Å, where Mg had 4 Te at 2.77 Å.", "These energies put the crystal 30 meV per atom above its competing phases of other formulas, so it is taken as level with them, which narrows the chemical potentials' range or fixes them.", "At a charge of +2 the defect can capture an electron from the conduction-band bottom, which frees 0.36 eV. The atoms then move, by 2.9 amu^½ Å in mass-weighted distance, and give 0.14 eV to phonons, so the emission peaks at 0.22 eV. Of that relaxation, 0.03 eV is the correction for the cell's size, mostly for the ions' polarisation beyond it. The motion and its forces are only those within the cell. By the forces that set off that motion, the phonons' mean energy is 12 meV, and so the Huang–Rhys factor is 12. That makes the band 0.10 eV wide at half its height in the cold, and 0.21 eV at 300 K. The two states' parabolas cross 0.08 eV up, which is the classical barrier to capture without light. Any error in HSE06's gap passes into these energies. Stiff modes rule the phonons' mean energy, so the Huang–Rhys factor is a lower bound. In our tests in GaN, this method's emission peaks were 0.15 to 0.9 eV too low.", "No run was made at a negative charge, since the search stops where PBEsol shows no level of the defect's own for more electrons, so such a state isn't ruled out. Not every starting structure settled in the search for a distortion that traps an electron at a charge of +2, so a lower state at a charge of +1 may have been missed.", "The level (+2/+1) lies inside r²SCAN's own valence band, and would leave the gap if it moved with that edge to HSE06's. Only the nearest neighbours are listed, so longer bonds may be left out."], "on_the_method": {"known_error": "This sort of defect wasn't checked systematically, but donors' levels deeper than 0.1 eV were 0.4 eV from measured ones on average, and anion vacancies' 0.6 eV; formation energies were 0.5 eV off for Schottky and Frenkel pairs, nearly all in halides, and a like calculation of neutral oxygen vacancies was 0.8 eV off."}}, "run_times": {"this_property": ["Our DFT code, r²SCAN single point, 2 runs (8 atoms): 8 s (36 k-points) and 13 s (144 k-points) on 4 vCPUs (AMD EPYC).", "Our DFT code, r²SCAN single point with band energies, 3 runs (8 atoms, 5×5×5 k-mesh): from 11 s (bands at 3 k-points) to 29 s (bands at 80 k-points) on 4 vCPUs (AMD EPYC), summing to 53 s.", "Our DFT code, HSE06 single point with band energies, 2 runs (8 atoms, 75 k-points): 70 s (bands at 3 k-points) and 91 s (bands at 2 k-points) on 16 vCPUs.", "Our DFT code, HSE06 single point (8 atoms, 75 k-points): 54 s on 16 vCPUs (Intel Xeon).", "Our DFT code, r²SCAN single point with band energies (8 atoms, 75 k-points, bands at 4 k-points): 14 s on 4 vCPUs (Intel Xeon).", "Our DFT code, r²SCAN DFPT permittivity and Born charges with their ground state (8 atoms, 32 k-points): 14 min on 4 vCPUs (Intel Xeon).", "Our DFT code, r²SCAN DFPT Γ-point phonons with their ground state (8 atoms, 32 k-points): 14 min on 16 vCPUs (Intel Xeon).", "pydefect, finite-size charge corrections, 9 runs: 2 to 3 s each on 4 vCPUs, summing to 19 s.", "Its runs, timed or not, include those on the perfect crystal, and any on an element, but not those behind its hull of competing phases."]}}